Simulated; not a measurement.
{"formula": "Ba2IrAuZn6", "space_group": "Fm-3m", "property": "orbital make-up of the electronic states", "method": {"name": "r²SCAN, with Löwdin's projections of the states", "program": "our DFT code", "known_error": "In our tests on 61 crystals, our DFT code and VASP agreed within 0.05 eV on a centre and 1 point on a share nine times in ten, but another choice of orbitals often changes a share by 10 to 60% of itself, and typically moves a centre by 0.1 eV, or by 0.3 for an early metal's d and 0.7 for a metal's p."}, "notes": ["Our DFT code projects the states on free atoms' orbitals, made orthogonal by Löwdin's method, and our own script averages over energy, so counts and shares are approximate.", "A shell's centre is the mean energy of the middle 80% of its filled states, over all its element's atoms, and its marks are the means around their 10% and 90% points. Its count includes its share of the bonds, so a formally empty shell has one too.", "In our tests against measurement (in arXiv:1505.05245 and arXiv:2007.11150), r²SCAN put the d states of Zn and Cd 1.6 to 3.2 eV too high.", "Energies are from the Fermi level, and states are counted down to −12 eV, or −17 for Ba 5p and Zn 3d. A shell may have gaps between its marks, so its centre is a mean and needn't be a level. Weight in a distant band can pull a mark far out, and the centre too.", "Densities of states are of both spins, and are converged to about 5%, except beside narrow peaks and in dips. Those at the Fermi level are averaged over about 0.1 eV, so beside a steep edge they take in its tail.", "The rest of the states lies in shells that aren't named, such as most elements' outer s, or in no orbital, as between the atoms. Most metals' empty p shells aren't projected on, so their neighbours' counts and shares take in part of that weight.", "The empty d shell of Ba is projected on for the shares, and not for the counts.", "The d shell of Ba is wide enough to take in part of the neighbours' states, so its weight at the Fermi level can be too high.", "These states are calculated without spin–orbit coupling, which would split Au 5d, Ba 5p and Ir 5d."], "structure": {"cell": {"a": 9.814}, "sites": [["Ba", "8c", 0.25, 0.25, 0.25], ["Ir", "4a", 0, 0, 0], ["Au", "4b", 0.5, 0.5, 0.5], ["Zn", "24e", 0.2459, 0, 0]], "relaxed_in": "r²SCAN", "starting_structure": "a calculated one from the Alexandria database"}, "values": {"filled_shells": {"Ba 5p": {"electrons_per_atom": 6.0, "centre_eV": -14.5, "lower_mark_eV": -14.6, "upper_mark_eV": -14.4}, "Ir 5d": {"electrons_per_atom": 8.7, "centre_eV": -2.99, "lower_mark_eV": -5.2, "upper_mark_eV": -2.1}, "Au 5d": {"electrons_per_atom": 9.7, "centre_eV": -5.49, "lower_mark_eV": -7.5, "upper_mark_eV": -4.7}, "Zn 3d": {"electrons_per_atom": 10.0, "centre_eV": -7.46, "lower_mark_eV": -7.8, "upper_mark_eV": -7.0}}, "states_at_the_fermi_level_per_eV_per_atom": 0.33, "mean_states_per_eV_per_atom_in_ranges_from_the_fermi_level": {"−1.5 to 0 eV": 0.29, "−0.3 to 0 eV": 0.2, "0 to 0.3 eV": 0.59, "0 to 1.5 eV": 0.49}, "shares_at_the_fermi_level_percent": {"Ba 5d": 64, "Ir 5d": 11, "Au 5d": 1, "Zn 3d": 1, "the rest": 24}, "states_at_the_fermi_level_per_eV_per_atom_of_its_element": {"Ba 5d": 1.04, "Ir 5d": 0.35, "Au 5d": 0.039, "Zn 3d": 0.005}}, "ground_state": {"method": "r²SCAN", "program": "our DFT code", "energy_above_hull_meV_per_atom": 57, "magnetic_order": "none"}, "notes_on_the_results": {"notes": ["Within 1.5 eV of the Fermi level the density of states, per eV and atom and averaged over about 0.1 eV, is highest (0.81) at +0.25 eV. It stays above half of that from +0.08 to +0.53 eV. Within 1.5 eV of the Fermi level it is lowest (0.14) at −0.25 eV."]}, "run_times": {"this_property": ["Our DFT code, r²SCAN single point with density of states, 2 runs (10 atoms, 7×7×7 k-mesh, 12×12×12 k-mesh for the density of states): 11 s each on 16 vCPUs (AMD EPYC).", "Of these, the runs added for the analysis of the shells (methods run: r²SCAN) used 2.9 vCPU-minutes.", "Of these, the runs added for the analysis of the Fermi level (methods run: r²SCAN) used 2.9 vCPU-minutes.", "A calculation may also rest on runs that weren't added for it."]}}